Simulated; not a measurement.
{"material": "amorphous As₂₄Se₆₈Te₈", "family": "selector and phase-change alloys", "design": {"base": "Se", "second": "As", "second_percent": 24, "third": "Te", "third_percent": 8, "fourth": null, "fourth_percent": 0}, "nominal_atomic_percent": {"As": 24.0, "Se": 68.0, "Te": 8.0}, "method": "A learned potential (a NEP) cooled 6 melts of about 100 atoms (starting temperature 1200 K) at 0.7 K/ps, under 0.3 GPa, and another, PET-MAD, annealed them. r²SCAN+rVV10 then relaxed each glass's atoms and volume at 0 K. The melts were cooled under a load, which was chosen to bring six trial glasses near their measured densities. So fast a quench leaves more disorder than a real glass has, and the composition may really crystallise or unmix. The cells were relaxed in r²SCAN+rVV10 at one k-point, without spin, first by VASP and then more tightly by our DFT code, which moved a cell's atoms by up to 0.47 Å. The density, the neighbours, the spectrum and HSE06's levels are our DFT code's, of the cells as it left them. The moduli, the formation energy and any dielectric constant are VASP's, of the cells as VASP had left them. A cell counts as relaxed if no force is over 0.15 eV/Å. A learned potential proposes how the ions follow a strain or a field, and directions in which it slides are pinned. That can leave one cell's modulus a fifth too high. The moduli are Voigt's averages, an upper bound. Neighbours are counted within 0.4 Å of the sum of their covalent radii but not across four-membered rings, and their means are over the atoms. The mean bond length averages each kind of bond's median. The formation energy is from the elements' crystals and molecules, whose runs had their own cutoff and k-meshes, with no correction. The electrons' responses are plain r²SCAN's. The spectrum is our DFT code's, of independent electrons on a 2×2×2 mesh, with the empty bands raised by HSE06's shift. Tauc's line is fitted where α is 100,000 to 400,000 per cm. The index is at 1550 nm, from that spectrum alone. The index leaves out the defects' absorption, below the Tauc gap or under 0.25 eV in r²SCAN. From that cut up to the foot of the range of Tauc's fit, or to 0.2 eV above the cut if that is higher, ε₂ is capped by a curve of Tauc's form, (1 − cut/E)², which is scaled to meet the spectrum there, so that ε₂ falls to zero with no step. That shape is a choice. The index's standard error holds the cut and the cap still. A nearly gapless cell's index can be a fifth from the others'. The gap between a cell's HSE06 levels is left out where its gap at Γ in r²SCAN+rVV10 is under 0.25 eV, as such a cell may have a lower state with spin. In plain r²SCAN the mean gap of the cells whose HSE06 gaps are given is 0.58 eV at Γ, but 0.53 eV on the spectrum's mesh, so a gap at Γ can overstate a cell's band gap.", "check_against_measurements": {"summary": "Against measurements on chalcogenide films and glasses, this method's mean error, and its root-mean-square error in a change, were: density 3% low and 4% (32 cases, and 1 with no value); Young's modulus 14% low and 20% (32 cases); index 7% high and 11% (18 cases); dielectric constant κ 4% high and 24% (8 cases, and 2 with no value); Tauc gap 22% low and 29% (27 cases). Over amorphous materials of all sorts, they were 1% high and 2% for 50 bond lengths, and 1% high and 13% for 53 coordination numbers. Between like materials the Tauc gap did no better than predicting no change. There were too few cases to judge dielectric constant κ. No formation energy or thermal conductivity was compared. The check didn't have the cap on the spectrum, or our DFT code's relaxation, spectra and levels, so the errors with those are untested.", "properties": {"density": {"bar": "met", "least_change_taken_as_resolved": "10%"}, "Young's modulus": {"bar": "missed, with an error in a change of 20%, against a bar of 13% and 44% for predicting no change", "least_change_taken_as_resolved": "22%"}, "refractive index": {"bar": "missed, with an error in a change of 11%, against a bar of 3.5% and 22% for predicting no change", "least_change_taken_as_resolved": "13%"}, "mean bond length": {"bar": "missed, with an error in a change of 2.7% among films, against a bar of 2% and 22% for predicting no change", "least_change_taken_as_resolved": "4%"}, "mean coordination number": {"bar": "missed, with an error in a change of 13% (15% among films), against a bar of 10% and 69% for predicting no change", "least_change_taken_as_resolved": "17%"}}, "failed": {"Tauc gap, between like materials": "an error in a change of 29%, against a bar of 9% and 24% for predicting no change"}}, "density_g_per_cm3": {"mean": 4.486, "standard_error": 0.048, "cells": 6}, "youngs_modulus_gpa": null, "refractive_index": {"mean": 2.936, "standard_error": 0.033, "cells": 6}, "static_dielectric_constant": {"mean": 11.587, "standard_error": 0.326, "cells": 2}, "tauc_gap_ev": {"mean": 1.319, "standard_error": 0.026, "cells": 6}, "mean_coordination": {"mean": 2.257, "standard_error": 0.008, "cells": 6}, "mean_bond_length_angstrom": {"mean": 2.438, "standard_error": 0.002, "cells": 6}, "formation_energy_ev_per_atom": {"mean": 0.023, "standard_error": 0.002, "cells": 6}, "reuss_lower_bound_on_youngs_modulus_gpa": null, "neighbours": {"As": {"Se": {"number": 2.951, "median_distance_angstrom": 2.428}, "Te": {"number": 0.049, "median_distance_angstrom": 2.664}}, "Se": {"As": {"number": 1.042, "median_distance_angstrom": 2.428}, "Se": {"number": 0.73, "median_distance_angstrom": 2.357}, "Te": {"number": 0.218, "median_distance_angstrom": 2.584}}, "Te": {"As": {"number": 0.146, "median_distance_angstrom": 2.664}, "Se": {"number": 1.854, "median_distance_angstrom": 2.584}, "Te": {"number": 0.25, "median_distance_angstrom": 2.775}}}, "spectrum": {"note": "Near and below the gap it includes the defect states that so fast a quench leaves. There one cell's transition can dominate, and so coarse a mesh can exaggerate it.", "photon_energy_ev": [0.3, 0.8, 1.3, 1.8, 2.3, 2.8, 3.3, 3.8, 4.3], "epsilon_2": [0.0, 1.408, 1.204, 2.289, 5.496, 8.197, 9.748, 9.906, 9.4]}, "each_cells_hse06_gap_between_levels_at_gamma_ev": [1.182, 0.976, null, 0.538, 0.915, 0.93], "hse06_shift_of_the_spectrum_ev": 0.443, "each_cells_refractive_index": [2.881, 2.891, 3.049, 2.907, 3.024, 2.861], "notes_on_the_results": {"why_null": "Values of youngs_modulus_gpa and reuss_lower_bound_on_youngs_modulus_gpa that aren't known to be sound are left out.", "remarks": ["Cell 3 gave no response to a field. As VASP had left it, its gap in r²SCAN is under 0.25 eV, which is too narrow for a finite field.", "Cell 4 gave no response to a field. As VASP had left it, its gap in r²SCAN is under 0.25 eV, which is too narrow for a finite field.", "HSE06's highest filled and lowest empty levels at Γ may be a defect's.", "HSE06's shift is how much further apart it puts the six levels on each side of the gap, on average, than r²SCAN does.", "Tauc's line is fitted to the cells' mean r²SCAN spectrum of independent electrons, raised by HSE06's shift, where α is 100,000 to 400,000 cm⁻¹.", "The cells that have a spectrum have a mean density of 4.486 g/cm³.", "The index depends on the place and the shape of its cut. With a linear ramp from 0.2 eV below the cut to 0.2 eV above it, in place of the cap, it would be 2.976."]}, "run_times": ["melt and quench on a learned NEP in LAMMPS, and an anneal on PET-MAD-S 1.6, 6 runs (100 atoms): 1,035 to 1,100 s each on 4 vCPUs (AMD EPYC).", "r²SCAN+rVV10 relaxation in our DFT code, 6 runs (100 atoms): 114 to 777 s each on 8 vCPUs (AMD EPYC, Intel Xeon).", "r²SCAN optical spectrum and HSE06 levels in our DFT code, 6 runs (100 atoms): 113 to 156 s each on 16 vCPUs (AMD EPYC)."]}